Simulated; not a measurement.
{"formula": "W2MoTe2Se4", "space_group": "P3m1", "property": "phonon spectrum", "method": {"name": "harmonic phonons by finite displacements in r²SCAN+rVV10", "program": "Our DFT code for the forces and phonopy 4.13 for the interpolation, with our own scripts for the force constants and sums", "known_error": "In our tests of r²SCAN, 11 of 136 crystals with a measured structure had an imaginary mode, and in 7 crystals whose lowest mode was at 20i to 73i cm⁻¹, VASP's lay within 9 cm⁻¹ of it."}, "notes": ["The force constants are from frozen waves at 4 distinct wavevectors, on a superlattice that is at least 6 Å across.", "The LO–TO splitting is from Born charges and ε∞ found by perturbation theory in our DFT code with r²SCAN.", "The optical frequencies at Γ are without the shift of the longitudinal modes.", "The zone's boundary is listed only where a wave doubles the cell.", "The dispersion's lines are in the reciprocal axes of the conventional cell, and run from Γ up to the wave that doubles the primitive cell. A point with * is interpolated, which is least sure for the lowest branches, and can make a real mode imaginary. At ζ = 0 the longitudinal modes have their shift for that direction. On a superlattice under 10 Å across, a low mode with * can be off by half or more, as one was in our test of HfVGe.", "A negative frequency is an imaginary one.", "The values leave out spin–orbit coupling.", "The remaining notes are on the crystal's structure and ground state.", "The ground state's two gaps alone don't show whether spin–orbit coupling has inverted the bands.", "Without spin–orbit coupling, a narrow gap in r²SCAN+rVV10 of a compound of Sb, Te, Hg or Tl can be too wide as well as too narrow.", "With spin–orbit coupling a gap in r²SCAN+rVV10 is usually too narrow, unless the bands are inverted, so it needn't be nearer the real one than the gap without."], "caution": "Some of these results are doubtful; see the notes after them.", "structure": {"cell": {"a": 3.376, "c": 20.891}, "sites": [["W", "1a", 0, 0, 0], ["W", "1b", "1/3", "2/3", 0.3297], ["Mo", "1a", 0, 0, 0.6406], ["Te", "1b", "1/3", "2/3", 0.0893], ["Te", "1b", "1/3", "2/3", 0.9107], ["Se", "1a", 0, 0, 0.2512], ["Se", "1a", 0, 0, 0.4081], ["Se", "1b", "1/3", "2/3", 0.5623], ["Se", "1b", "1/3", "2/3", 0.7188]], "relaxed_in": "r²SCAN+rVV10", "starting_structure": "a calculated one from the Alexandria database"}, "values": {"has_imaginary_modes": true, "most_imaginary_frequency_cm-1": -9, "most_imaginary_at": "A", "highest_frequency_cm-1": 348, "optical_frequencies_at_gamma_cm-1": [4, 4, 19, 19, 28, 34, 124, 124, 165, 165, 172, 172, 183, 202, 202, 241, 241, 244, 251, 252, 279, 279, 301, 347], "highest_longitudinal_frequency_at_gamma_cm-1": 348, "frequencies_at_zone_boundary_cm-1": {"A": [-9, -9, 11, 11, 16, 18, 18, 19, 37, 124, 124, 165, 165, 172, 172, 183, 202, 202, 241, 241, 244, 251, 252, 279, 279, 301, 348], "M": [74, 81, 95, 105, 116, 119, 128, 128, 145, 162, 167, 178, 187, 188, 197, 203, 206, 212, 215, 222, 227, 233, 248, 259, 271, 283, 285], "L": [74, 81, 95, 105, 116, 118, 128, 128, 145, 162, 167, 178, 187, 188, 197, 203, 206, 212, 215, 222, 227, 233, 248, 259, 271, 283, 285]}, "dispersion_cm-1": {"(ζ, 0, 0)": {"ζ = 0": [0, 0, 0, 4, 4, 19, 19, 28, 34, 124, 124, 165, 165, 172, 172, 183, 202, 204, 241, 242, 244, 251, 252, 279, 280, 301, 347], "ζ = 1/4*": [57, 66, 72, 72, 72, 77, 78, 97, 115, 135, 158, 170, 171, 180, 187, 195, 202, 218, 222, 223, 237, 237, 261, 275, 276, 288, 318], "ζ = 1/2": [74, 81, 95, 105, 116, 119, 128, 128, 145, 162, 167, 178, 187, 188, 197, 203, 206, 212, 215, 222, 227, 233, 248, 259, 271, 283, 285]}, "(ζ, ζ, 0)": {"ζ = 0": [0, 0, 0, 4, 4, 19, 19, 28, 34, 124, 124, 165, 165, 172, 172, 183, 202, 204, 241, 242, 244, 251, 252, 279, 280, 301, 347], "ζ = 1/3*": [70, 111, 119, 122, 126, 132, 133, 154, 156, 158, 169, 172, 189, 191, 195, 199, 201, 204, 206, 218, 222, 234, 242, 260, 266, 277, 285], "ζ = 1/2": [74, 81, 95, 105, 116, 119, 128, 128, 145, 162, 167, 178, 187, 188, 197, 203, 206, 212, 215, 222, 227, 233, 248, 259, 271, 283, 285]}, "(0, 0, ζ)": {"ζ = 0": [0, 0, 0, 4, 4, 19, 19, 28, 34, 124, 124, 165, 165, 172, 172, 183, 202, 202, 241, 241, 244, 251, 252, 279, 279, 301, 348], "ζ = 1/4*": [-7, -7, 9, 9, 9, 19, 19, 25, 36, 124, 124, 165, 165, 172, 172, 183, 202, 202, 241, 241, 244, 251, 252, 279, 279, 301, 348], "ζ = 1/2": [-9, -9, 11, 11, 16, 18, 18, 19, 37, 124, 124, 165, 165, 172, 172, 183, 202, 202, 241, 241, 244, 251, 252, 279, 279, 301, 348]}}, "density_of_states": {"bin_width_cm-1": 20, "percent_of_modes": [0, 1, 3, 7, 7, 8, 6, 5, 10, 9, 15, 9, 4, 8, 6, 1, 1, 0], "percent_imaginary": "<0.1"}, "mean_frequency_cm-1": null, "zero_point_energy_meV_per_atom": null, "vibrational_entropy_J_per_K_mol_atoms": null, "isochoric_heat_capacity_J_per_K_mol_atoms": null}, "ground_state": {"method": "r²SCAN+rVV10", "program": "our DFT code", "energy_above_hull_meV_per_atom": 66, "magnetic_order": "none"}, "notes_on_the_results": {"notes": ["There are imaginary modes at 1 of the 4 wavevectors that were calculated. The lowest calculated mode is 9i cm⁻¹ at A. It has 34% of its kinetic energy on Se, 29% on W, 23% on Te and 14% on Mo, and moves the atoms mostly perpendicular to c. So the crystal would probably distort at 0 K, unless zero-point motion prevents it. Heat can make such a structure stable, which harmonic phonons can't show.", "The sums over the modes don't count as values, since they need every mode to be real. With every imaginary mode taken as a real one of the same size, the sums over the zone give a mean frequency of 177 cm⁻¹, a zero-point energy of 33.0 meV per atom, and at 298 K an entropy of 32.3 and a heat capacity of 23.3 J/(K·mol of atoms).", "The remaining notes are on the crystal's structure and ground state.", "Another structure of this formula, one from the Materials Project in space group P-6m2, lies 26 meV per atom below the crystal."]}, "run_times": {"this_property": ["Our DFT code, r²SCAN+rVV10 single point (9 atoms, 288 k-points): 42 s on 4 vCPUs (Intel Xeon).", "Our DFT code, r²SCAN+rVV10 single point, 63 runs: from 12 s (9 atoms, 288 k-points) to 89 s (18 atoms, 144 k-points) on 16 vCPUs, summing to 49 min.", "Our DFT code, r²SCAN DFPT permittivity and Born charges with their ground state (9 atoms, 242 k-points, further k-points of its own for the field's response): 52 s on 16 vCPUs (Intel Xeon).", "phonopy, phonon spectrum and thermal properties from given force constants (9 atoms): 2 s on 4 vCPUs (Intel Xeon).", "phonopy, phonon density of states from given force constants (9 atoms): 2 s on 4 vCPUs (Intel Xeon).", "phonopy, phonon dispersion from given force constants (9 atoms): 1 s on 4 vCPUs (Intel Xeon).", "Together these used 13 vCPU-hours."]}}